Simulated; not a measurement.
{"formula": "CaLa6Co2", "space_group": "Immm", "property": "magnetic ground state among collinear orders", "method": {"name": "r²SCAN", "program": "dft", "known_error": "On metals of V to Ni other than oxides and halides in our tests, it told rightly whether a magnet has a net moment or is an antiferromagnet in 82 of 96, made strong magnets' net moments 14% too large on average, and gave moments to 13 of 22 that have no magnetic order. Its competing phases and elements may have used any of our builds. Put on one zero, their energies agreed within 0.13 meV per atom in nine of ten, but about one magnetic run in fifty ended in another state."}, "notes": ["r²SCAN puts the magnetic metals Cr, Fe and Co too low in energy beside many of their compounds, so one that has been made can seem unstable, most of all where that element is among its competing phases."], "values": {"magnetic_order": "none", "kind_of_order_is_decided_in_this_method": true, "net_moment_μB_per_formula_unit": 0.0}, "structure": {"cell": {"a": 9.852, "b": 10.39, "c": 11.041}, "sites": [["Ca", "2a", 0, 0, 0], ["Ca", "2d", 0.5, 0, 0.5], ["La", "8l", 0, 0.2213, 0.2198], ["La", "8m", 0.3048, 0, 0.1744], ["La", "8n", 0.3263, 0.3244, 0], ["Co", "4h", 0, 0.3527, 0.5], ["Co", "4i", 0, 0, 0.2778]], "relaxed_in": "r²SCAN", "starting_structure": "a calculated one from the Alexandria database"}, "ground_state": {"method": "r²SCAN", "program": "dft", "energy_above_hull_meV_per_atom": 69}, "notes_on_the_results": {"notes": ["No lower state came from starting with parallel or opposed spins."]}}